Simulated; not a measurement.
{"formula": "MgP4O11", "space_group": "P2_1/c", "property": "relaxed structure and formation energy", "method": {"name": "r²SCAN", "program": "dft", "known_error": "On oxides and halides in our tests, it missed measured formation enthalpies by 0.07 eV per atom and volumes by 1% on average. Its competing phases and elements may have used any of our builds. Put on one zero, their energies agreed within 0.13 meV per atom in nine of ten, but about one magnetic run in fifty ended in another state."}, "notes": ["A learned potential took the relaxation's first steps, and DFT finished it. No distortion of lower symmetry was looked for, except any that an order of spins or orbitals brings, so the crystal may be unstable against one.", "The hull is built from a list of measured and predicted phases of these elements, in the same method. Most of those were relaxed by a learned potential and then loosely by DFT, which in a few left the potential's cell as it was.", "A label such as P1 counts that element's sites, in the structure's order.", "The formation energy is relative to hcp Mg, black P (measured enthalpies usually start from red P or else from white P, which lies higher) and O₂ molecules.", "Our list of phases has no other structure of this formula, so none was compared.", "The gap in r²SCAN is typically 20 to 30% too narrow, by our tests."], "structure": {"cell": {"a": 5.367, "b": 22.275, "c": 7.466, "beta": 110.93}, "sites": [["Mg", "4e", 0.0012, 0.114, 0.1343], ["P", "4e", 0.306, 0.5712, 0.8062], ["P", "4e", 0.3296, 0.1788, 0.5565], ["P", "4e", 0.3962, 0.5358, 0.2013], ["P", "4e", 0.4018, 0.1947, 0.9704], ["O", "4e", 0.0749, 0.5741, 0.6291], ["O", "4e", 0.095, 0.1559, 0.4023], ["O", "4e", 0.1946, 0.1811, 0.0504], ["O", "4e", 0.2101, 0.5467, 0.3011], ["O", "4e", 0.2281, 0.5448, 0.9723], ["O", "4e", 0.2599, 0.1941, 0.737], ["O", "4e", 0.344, 0.6624, 0.4775], ["O", "4e", 0.3442, 0.066, 0.2529], ["O", "4e", 0.4211, 0.6357, 0.8775], ["O", "4e", 0.4425, 0.0367, 0.7013], ["O", "4e", 0.4714, 0.2343, 0.5058]], "relaxed_in": "r²SCAN", "before_relaxation": {"source": "a measured one from the Crystallography Open Database", "space_group": "P2_1/c", "cell": {"a": 5.343, "b": 22.228, "c": 7.451, "beta": 110.89}, "sites": [["Mg", "4e", 0.0016, 0.1138, 0.134], ["P", "4e", 0.3051, 0.5714, 0.8074], ["P", "4e", 0.3299, 0.1788, 0.5569], ["P", "4e", 0.3962, 0.5354, 0.202], ["P", "4e", 0.4032, 0.195, 0.9705], ["O", "4e", 0.0739, 0.574, 0.6306], ["O", "4e", 0.0948, 0.1558, 0.4037], ["O", "4e", 0.1952, 0.181, 0.0501], ["O", "4e", 0.2099, 0.5462, 0.3022], ["O", "4e", 0.2278, 0.5447, 0.9738], ["O", "4e", 0.2615, 0.1942, 0.7377], ["O", "4e", 0.3424, 0.6628, 0.4767], ["O", "4e", 0.344, 0.0654, 0.2519], ["O", "4e", 0.4203, 0.6358, 0.8786], ["O", "4e", 0.4419, 0.0372, 0.7001], ["O", "4e", 0.4704, 0.2342, 0.5051]]}}, "values": {"formation_energy_eV_per_atom": -2.403, "energy_above_hull_meV_per_atom": 0, "cohesive_energy_eV_per_atom": 5.31, "band_gap_eV": 6.12, "gap_is_direct": false, "least_direct_gap_eV": 6.13, "density_g_per_cm3": 2.58, "volume_Å3_per_atom": 13.03, "magnetic_order": "none", "dimensions_of_bonding": 3, "is_polar": false, "nearest_neighbours_Å": {"P–O": 1.46, "Mg–O": 2.04}, "neighbours": {"Mg": "6 O at 2.04 to 2.10 Å [MgO₆ octahedron, angles 87 to 94°]", "P1, P2, P3 and P4": "4 O at 1.46 to 1.64 Å", "O1, O2, O3, O4, O7 and O8": "1 P at 1.46 to 1.47 Å and 1 Mg at 2.04 to 2.10 Å", "O5, O6, O9, O10 and O11": "2 P at 1.56 to 1.64 Å (128 to 148° apart)"}, "lowest_mixture_of_other_formulas": [{"formula": "MgP2O6", "space_group": "C2/c", "share_of_atoms": 0.562, "formation_energy_eV_per_atom": -2.595}, {"formula": "P2O5", "space_group": "Pnma", "share_of_atoms": 0.438, "formation_energy_eV_per_atom": -2.118, "structure_is_from": "the Materials Project"}], "energy_above_that_mixture_meV_per_atom": -17}, "measured": ["Measured at an unlisted temperature: a = 5.343 Å, b = 22.228 Å, c = 7.451 Å and β = 110.89° (Stachel et al., Zeitschrift für Kristallographie 199, 275, 1992; COD 8104399). The relaxed volume is 0.8% larger. In the measured cell, the relaxed fractional coordinates put every atom within 0.02 Å of its measured place.", "Measured: volume 12.92 Å³/atom (diffraction)."], "notes_on_the_results": {"notes": ["Through its 6 O, Mg shares corners with 6 P. Through their 4 O, P1 and P2 each share corners with 1 Mg and 3 P (P–O–P 128 to 148°). Through their 4 O, P3 and P4 each share corners with 2 Mg and 2 P (P–O–P 128 to 139°).", "The relaxed crystal is itself among the listed phases, one from the Materials Project, and the Materials Project or the COD lists a sample in its space group.", "No moments survive from a start with parallel spins.", "The band gap is indirect, from the zone-boundary point k = (0, 0, 0.5) to Γ. The least direct gap lies at Γ. Here k is in the reciprocal axes of the conventional cell."]}, "run_times": {"relaxation_and_ground_state": ["The learned potential PET-MAD, first guess at the structure, which DFT may not use (64 atoms): 30 s on 4 vCPUs (AMD EPYC).", "r²SCAN single point, 2 runs (64 atoms): 20 s (15 k-points, spin-polarised) and 42 s (48 k-points) on 16 vCPUs (AMD EPYC).", "r²SCAN relaxation (64 atoms, 15 k-points, 6 steps): 25 s on 16 vCPUs (AMD EPYC).", "r²SCAN single point with band energies, 3 runs (64 atoms, 15 k-points): from 22 s (bands at 10 k-points) to 39 s (bands at 45 k-points) on 16 vCPUs (AMD EPYC), summing to 97 s.", "Together these used 51 vCPU-minutes."]}}